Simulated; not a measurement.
{"formula": "ZnBe2Se3", "space_group": "Cc", "property": "point defect", "of": {"defect": "Li on Zn's site"}, "method": {"name": "HSE06 supercell at one k-point, with the atoms held where r²SCAN left them after a search in PBEsol, and corrected for its size", "program": "VASP 6.6.1, with our DFT code for the band gap and the permittivities, and pydefect 0.10.1 for the correction", "known_error": "Only two deep acceptors' levels were checked, which were 0.06 and 0.13 eV deeper than measured."}, "notes": ["Charges from +1 to −1 were calculated, in a supercell of 48 atoms whose images lie 9.9 Å apart. There, at one mean-value k-point, away from Γ, VASP relaxed eight defect structures with PBEsol, and then, with r²SCAN, the best at each charge that the defect held. A relaxation stops, often at its first step in the second functional, once it is predicted to gain under 4 meV more in the first or 8 meV in the second, and that gain is counted. One that runs out of steps may have up to 50 meV left. The size correction (after Kumagai and Oba) uses a static permittivity of 8.2 to 8.3 by axis.", "Only the nearest neighbours are listed, so longer bonds may be left out.", "The remaining notes are on the crystal's structure and ground state.", "The gap in r²SCAN is typically 20 to 30% too narrow, by our tests."], "caution": "Some of these results are doubtful; see the notes after them.", "values": {"host_band_gap_eV": 3.53, "stable_charges": [0, -1], "transition_levels": [{"charges": "0/-1", "above_valence_band_eV": 0.1, "below_conduction_band_eV": 3.43, "kind": "shallow acceptor"}]}, "structure": {"cell": {"a": 6.517, "b": 11.322, "c": 6.505, "beta": 109.1}, "sites": [["Zn", "4a", 0, 0.0863, 0], ["Be", "4a", -0.0002, 0.4167, 0.0014], ["Be", "4a", 0.002, 0.2543, 0.502], ["Se", "4a", 0.1047, 0.4183, 0.3682], ["Se", "4a", 0.1349, 0.2621, 0.8701], ["Se", "4a", 0.1394, 0.0951, 0.3934]], "relaxed_in": "r²SCAN", "starting_structure": "a calculated one from the Alexandria database"}, "ground_state": {"method": "r²SCAN", "program": "our DFT code", "energy_above_hull_meV_per_atom": 14, "magnetic_order": "none"}, "notes_on_the_results": {"notes": ["VASP then ran HSE06 on two of the defect's structures and on the perfect cell, with the atoms held. Those are the states that were stable in r²SCAN or might become so, and the hybrid hasn't tested any other charge. The valence-band top is the perfect cell's highest level, moved by r²SCAN's step from its k-point to the true top, and the gap of 3.5 eV is HSE06's by our DFT code.", "As the Fermi level rises through the gap, the defect's charge goes from 0 to −1. (0/−1) is shallow: no deeper state of its hole was found, and a hydrogen-like model with a calculated band mass of 0.51 free-electron masses binds it by roughly 0.1 eV. No positive state was found to be stable in the gap.", "Counting from the valence-band top, the study from r²SCAN's energies, in the same gap, has (0/−1) shallow, about 0.1 eV from the valence-band top by a hydrogen-like model.", "At a charge of −1, it has 4 Se at 2.44 Å, where Zn had 4 Se at 2.43 Å.", "In HSE06 some of the charge is in a band at a charge of 0, so that state is left out.", "These further numbers aren't settled. A state at a charge of 0 isn't counted, since some of the charge is in a band. If it is counted, then by HSE06's own states, at 0 and −1, (0/−1) lies 0.35 eV above the valence-band top. The energy of so spread a hole depends on the cell. At its one k-point, the perfect crystal's highest filled level lies 0.09 eV below the valence-band top, and the hole gains up to 0.14 eV by exchange with itself.", "A shallow level's depth isn't the hybrid's own, since the model takes its mass and permittivity from the study in r²SCAN. HSE06 often makes so wide a gap too narrow, by a few tenths of an eV or, in the widest, by over 2 eV, so levels may lie further from one edge or both than is given, and one just inside the true gap may be missed."]}, "run_times": {"this_property": ["Our DFT code, r²SCAN single point (12 atoms, 36 k-points): 9 s on 4 vCPUs (Intel Xeon 6975P-C).", "Our DFT code, HSE06 single point with band energies (12 atoms, 3×3×3 k-mesh, bands at 3 k-points): 64 s on 16 vCPUs (Intel Xeon Platinum 8488C).", "Our DFT code, r²SCAN single point with band energies (12 atoms, 100 k-points, bands at 4 k-points): 15 s on 4 vCPUs (AMD EPYC 9R14).", "Our DFT code, r²SCAN DFPT Γ-point phonons, permittivity and Born charges with their ground state (12 atoms, 36 k-points, further k-points of its own for the field's response): 31 s on 16 vCPUs (AMD EPYC).", "pydefect, finite-size charge corrections, 8 runs: 1 to 3 s each on 4 vCPUs (AMD EPYC), summing to 16 s.", "Its runs, timed or not, include those on the perfect crystal, and the semilocal search for the defect's structures."]}}